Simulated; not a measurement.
{"step": "Al(N(CH3)2)Br2* → Al(N(CH3)2)Br* + Br*", "face": "Al₃Ta(110)", "about": "Part of a network of reactions for the thermal atomic layer deposition of Al3Ta on itself. The slab was cut from the crystal at rev-vdW-DF2's lattice (a = 3.846, c = 8.550 Å), and is 8.1 Å thick, with its lowest 57% of atoms held and Al outermost. In rev-vdW-DF2 it had the lowest surface energy of 23 endings of 9 low-index faces that aren't polar, each in its smallest cell, at chemical potentials midway between those of the film's equilibria with its two neighbouring solids. In rev-vdW-DF2's tests of this slab with Cl, CO and an adatom, a finer k-mesh than the energies' moved an energy of adsorption by up to 0.01 eV (0.7%), a wider cell (where the site was the same) by 0.01 eV (0.6%), and more held layers by 0.04 eV (2.3%), where the percentages are of those energies' mean size.", "method": "Plane-wave PAW DFT in our DFT code. rev-vdW-DF2 made the structures and vibrations, from starts that learned potentials proposed, and r²SCAN+rVV10, optB88-vdW and RPBE are single points on those structures. optB88-vdW is close kin to rev-vdW-DF2, so their agreement shows little, and RPBE has no dispersion, so it binds large fragments too weakly. A star marks what is adsorbed. Each fragment is alone in its cell on a clean face, where a film that grows is crowded and rough. Energies are electronic, with no zero-point energy unless they say so. The slab is Al66Ta18, with its lowest 48 atoms held, in a cell of 1.40 nm² by 25 Å, with a dipole correction. Its k-mesh is 2×2 shifted for structures and 3×3 for energies, which are extrapolated from a Gaussian smearing of 0.2 eV. Each energy had a search for lower electronic states. rev-vdW-DF2's also tested for a magnet, and the other methods have spin only where it found one. Wavenumbers are with the slab held still, so by the reduced mass the stretch of a bond to one of its atoms is too low, by up to about half where that atom is much the lighter. Reactants and products are each at their lowest found, and apart, from runs that aren't among those timed here. Free molecules and solids were relaxed in rev-vdW-DF2 too, in cells and meshes of their own, and each method has one cutoff for them and the slab. Atoms count as bonded within 1.22 times the sum of their covalent radii plus 0.1 Å, and hollows of different stacking aren't told apart.", "search": "The learned potential PET-MAD began 18 scans and 40 guesses with the bonds half made, and refined the lowest, which it also tried at 24 other places. Another learned potential climbed from 32 copies of the lowest tops. DFT tried 2 of the lowest paths, and a lower one may exist. Moves between sites and conformers are taken to be faster than the step. One calculator jumped between all these structures, which is the likely cause of any warning on its trajectory's energy.", "known_errors": ["Against 15 barriers of small molecules on Ru, Rh, Ir and NiAl, derived from measurements (three are those of functionals that match molecular beams, one of them RPBE), the mean absolute error was 0.41 eV (46% of the mean size) in rev-vdW-DF2, 0.50 (55%) in r²SCAN+rVV10, 0.35 (39%) in optB88-vdW and 0.16 (18%) in RPBE. On average rev-vdW-DF2 put the 7 from the gas 0.56 eV (77%) too low, the 5 splittings on the surface 0.29 eV (31%) too low and the 3 recombinations 0.28 eV (22%) too high. In rev-vdW-DF2, 29 differences between them of over 0.2 eV (0.87 on average) were 58% off, and 86% had the right sign. So rev-vdW-DF2 missed our pass mark (0.2 eV and 25%, with differences under 50% off and 85% right in sign). RPBE met it. Trends between faces are barely tested. No measured case had a halogen, a precursor or a large ligand, or was on Mo or a silicide.", "In all 26 whole reactions that were checked against tabulated enthalpies (of metal halides, carbonyls and RuO₄), all four methods put the way from the gaseous precursor to the film too far uphill, by a mean 1.6 to 1.9 eV a molecule (47% to 57% of the mean size). Their spread doesn't show this error, and how it's shared among the steps is unknown.", "A random 162 steps were searched again on PET-MAD alone, about three times as hard and from another seed. In rev-vdW-DF2 its top was over 0.1 eV lower (about 14% of a typical barrier) in 24, and that much higher in 11. Only 10 of the lower ones were converged saddles that lead to the products, and those were at most 0.5 eV lower.", "As a test of the program alone, VASP made r²SCAN+rVV10 single points on the same structures for 1099 steps of smaller fragments without spin. Its barriers differed from our DFT code's by a mean 0.004 eV (0.6% of their mean size), and by at most 0.03."], "outcome": "The top is a saddle that was converged on DFT's forces, with a negative curvature along its mode. DFT relaxations from its two sides gave the structures before and after it. Those could stop at 0.05 eV/Å, so either may be a shelf and no true minimum.", "top_above_the_reactants_eV": {"rev-vdW-DF2": 0.49, "r²SCAN+rVV10": 0.56, "optB88-vdW": 0.52, "RPBE": 0.44, "range": "0.12 eV, 24% of their mean size (0.07 eV without RPBE)"}, "top_above_the_free_molecule_eV": {"rev-vdW-DF2": -2.33, "r²SCAN+rVV10": -2.42, "optB88-vdW": -2.31, "RPBE": -1.11, "range": "1.31 eV, 64% of their mean size (0.11 eV without RPBE)", "signs": "agree"}, "reaction_energy_eV": {"rev-vdW-DF2": 0.41, "r²SCAN+rVV10": 0.47, "optB88-vdW": 0.42, "RPBE": 0.24, "range": "0.23 eV, 60% of their mean size (0.06 eV without RPBE)", "signs": "agree"}, "rates": {"about": "By transition-state theory, at kT/h over the highest in free energy of the top and the two sides, with no tunnelling, diffusion or count of equivalent paths. Where two fragments meet, a constant is per site, and is to be multiplied by both coverages. The adsorbate's atoms vibrate harmonically on a rigid slab, with imaginary modes and those under 50 cm⁻¹ raised to that, which understates the entropy of what is loosely bound.", "°C": [200, 300, 400], "forward": {"rev-vdW-DF2_zero_point_change_to_the_top_eV": -0.02, "rev-vdW-DF2_prefactor_over_the_top_at_300_°C_per_s": "3.6e+12", "log10_rate_constant_per_s": {"rev-vdW-DF2": [7.5, 8.4, 9.0], "r²SCAN+rVV10": [6.7, 7.8, 8.5], "optB88-vdW": [7.2, 8.2, 8.8], "RPBE": [8.0, 8.8, 9.4], "range": [1.3, 1.0, 0.9], "range_without_RPBE": [0.8, 0.6, 0.5]}}, "backward": {"rev-vdW-DF2_zero_point_change_to_the_top_eV": 0.0, "rev-vdW-DF2_prefactor_over_the_top_at_300_°C_per_s": "9.5e+11", "log10_rate_constant_per_s": {"rev-vdW-DF2": [11.1, 11.3, 11.4], "r²SCAN+rVV10": [11.0, 11.2, 11.3], "optB88-vdW": [11.0, 11.2, 11.3], "RPBE": [9.9, 10.3, 10.5], "range": [1.2, 1.0, 0.9], "range_without_RPBE": [0.1, 0.1, 0.1]}}, "from_the_gas": {"about": "Of an ideal gas that is trapped at every collision, and then either leaves or takes this step, on 15 sites a nm².", "collisions_per_site_and_s_at_10_Pa": [5300.0, 4800.0, 4500.0], "log10_chance_per_collision": {"rev-vdW-DF2": [0.0, 0.0, 0.0], "r²SCAN+rVV10": [0.0, 0.0, 0.0], "optB88-vdW": [0.0, 0.0, 0.0], "RPBE": [0.0, 0.0, 0.0], "range": [0.0, 0.0, 0.0], "range_without_RPBE": [0.0, 0.0, 0.0]}}}, "in_rev-vdW-DF2": {"apart": {"Al(N(CH3)2)Br2*": "Al to 4 Al and 1 Ta; Br to 1 Al; N to 1 Al", "Al(N(CH3)2)Br*": "Al to 4 Al and 1 Ta; N to 1 Al", "Br*": "Br to 2 Al"}, "along_the_path": {"before": {"eV_against_the_top_on_the_structures_mesh": -0.49, "parting_Al1–Br3_Å": 2.37, "bonded": "Al to 4 Al and 1 Ta; Br to 1 Al; N to 1 Al"}, "top": {"eV_against_the_top_on_the_structures_mesh": 0.0, "parting_Al1–Br3_Å": 3.4, "bonded": "Al to 4 Al and 1 Ta; Br to 1 Al; Br to 2 Al; N to 1 Al"}, "after": {"eV_against_the_top_on_the_structures_mesh": -0.02, "parting_Al1–Br3_Å": 3.82, "bonded": "Al to 3 Al and 1 Ta; Br to 1 Al; Br to 2 Al; N to 1 Al"}}, "at_the_top": {"bonds_to_the_slab_Å": {"Al1–Ta(s)": [2.62], "Al1–Al(s)": [2.71, 2.83, 3.11, 3.13], "Br2–Al(s)": [2.76], "Br3–Al(s)": [2.53, 2.91], "N8–Al(s)": [2.08]}, "own_bonds_Å": {"Al1–Br2": 2.43, "Al1–N8": 1.95, "C4–N8": 1.48, "N8–C9": 1.48}, "bader_charge_e": -1.2, "bader_charges_e": {"Al1": 1.25, "Br2": -0.79, "Br3": -0.78, "C4": 0.29, "N8": -1.5, "C9": 0.29}, "work_function_eV": {"clean": 4.01, "with_it": 3.88}, "d_band_centre_of_the_bonded_atoms_when_clean_eV": 0.47, "largest_move_of_a_slab_atom_Å": 0.2, "wavenumbers_cm-1": "37i 42 56 67 81 97 127 134 145 187 201 233 268 278 337 364 428 517 884 1016 1073 1088 1133 1204 1385 1411 1414 1433 1437 1454 2892 2907 2953 2964 2967 2996", "structure_Å": "Al1 0.00 0.00 1.37; Br2 -0.92 1.77 2.75; Br3 2.77 1.70 2.34; C4 0.15 -2.52 2.89; H5 -0.27 -3.53 2.96; H6 0.33 -2.13 3.91; H7 1.13 -2.60 2.38; N8 -0.75 -1.63 2.13; C9 -2.02 -1.50 2.89; H10 -2.51 -2.48 2.99; H11 -1.82 -1.10 3.90; H12 -2.71 -0.81 2.38; Ta(s) 0.40 0.07 -1.22; Al(s) -1.01 2.28 0.04; Al(s) 1.80 -2.07 -0.09; Al(s) 1.79 2.21 0.07; Al(s) -1.03 -2.20 0.15; Al(s) 4.49 2.20 0.04"}}, "notes": ["No barrier was sought between the gas and its adsorbed state."], "run_times": ["a search for a fragment's poses with the learned potential PET-MAD (96 atoms): 893 s on 16 vCPUs (Intel Xeon).", "a search for a step's saddles with the learned potential PET-MAD (96 atoms): 1,301 s on 16 vCPUs (AMD EPYC).", "rev-vdW-DF2 search for a saddle and its ends in our DFT code, with the learned potential PET-MAD choosing the steps, 2 runs (96 atoms): 231 to 822 s each on 16 vCPUs (AMD EPYC).", "rev-vdW-DF2 relaxation of a slab in our DFT code (84 atoms): 35 s on 16 vCPUs (AMD EPYC).", "rev-vdW-DF2 single point on a slab in our DFT code, with a search for lower electronic states, 3 runs (84 to 96 atoms): 18 to 240 s each on 16 vCPUs (AMD EPYC).", "r²SCAN+rVV10 single point on a slab in our DFT code, with a search for lower electronic states, 2 runs (84 to 96 atoms): 126 to 170 s each on 16 vCPUs (AMD EPYC).", "optB88-vdW single point on a slab in our DFT code, with a search for lower electronic states, 2 runs (84 to 96 atoms): 29 to 83 s each on 16 vCPUs (AMD EPYC, Intel Xeon).", "RPBE single point on a slab in our DFT code, with a search for lower electronic states, 2 runs (84 to 96 atoms): 28 to 34 s each on 16 vCPUs (AMD EPYC).", "searches for saddles and their ends with a learned potential, and not DFT (96 atoms): 20 s on one shared H100.", "rev-vdW-DF2 force constants of an adsorbate by finite differences in our DFT code, 2 runs (96 atoms): 673 to 930 s each on 16 vCPUs (AMD EPYC, Intel Xeon)."]}